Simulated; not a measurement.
{"formula": "FeWO4Cl", "space_group": "P4/nmm", "property": "lattice thermal conductivity", "of": {"temperature_K": 300}, "method": {"name": "harmonic phonons by finite displacements in r²SCAN+U+rVV10", "program": "Our DFT code for the forces and phonopy 4.13 for the interpolation, with our own scripts for the force constants and sums", "known_error": "In our tests of r²SCAN, 11 of 136 crystals with a measured structure had an imaginary mode, and in 7 crystals whose lowest mode was at 20i to 73i cm⁻¹, VASP's lay within 9 cm⁻¹ of it."}, "notes": ["Its magnetic state has less symmetry than its space group, as has any distortion that comes with it, which can split modes, and where it makes two kinds of one named point, the softer is listed.", "The values leave out spin–orbit coupling.", "The remaining notes are on the crystal's structure and ground state.", "In our tests on oxides, the gap in r²SCAN with a U missed measured ones by 0.5 eV on average, and was about as often too wide as too narrow.", "r²SCAN+U+rVV10 can choose the wrong magnetic order, or give one to a crystal that really has none."], "caution": "Some of these results are doubtful; see the notes after them.", "values": {"conductivity_W_per_m_K": null}, "structure": {"origin_choice": 2, "cell": {"a": 6.731, "c": 5.054}, "sites": [["Fe", "2c", 0.25, 0.25, 0.2647], ["W", "2a", 0.75, 0.25, 0], ["O", "8i", 0.25, 0.5374, 0.2076], ["Cl", "2c", 0.25, 0.25, 0.7144]], "relaxed_in": "r²SCAN+U+rVV10 (U = 2.5 eV on Fe and 3 eV on W)", "starting_structure": "a calculated one from the Materials Project"}, "ground_state": {"method": "r²SCAN+U+rVV10", "program": "our DFT code", "energy_above_hull_meV_per_atom": 53, "magnetic_order": "antiferromagnetic"}, "notes_on_the_results": {"notes": ["No conductivity was calculated, since the Boltzmann equation needs every phonon to be real.", "There are imaginary modes at 1 of the 6 wavevectors that were calculated. The lowest calculated mode is 25i cm⁻¹ at Γ. It has 100% of its kinetic energy on O, and moves the atoms mostly perpendicular to c. O moves furthest. So the crystal would distort at 0 K, unless zero-point motion prevents it. Heat can make such a structure stable, which harmonic phonons can't show.", "The remaining notes are on the crystal's structure and ground state.", "The crystal's strongest bonds, judged by their lengths, formed layers before its relaxation, and now form a three-dimensional network."]}, "run_times": {"this_property": ["Our DFT code, r²SCAN+U+rVV10 single point, 53 runs (spin-polarised): from 15 s (28 atoms, 32 k-points) to 59 s (56 atoms, 16 k-points) on 16 vCPUs (AMD EPYC), summing to 36 min.", "Our DFT code, PBEsol+U single point (28 atoms, 3×3×3 k-mesh, spin-polarised): 17 s on 4 vCPUs (AMD EPYC).", "Our DFT code, PBEsol+U relaxation, 3 runs (28 atoms, spin-polarised): from 9 s (3×3×3 k-mesh, 4 steps) to 20 s (3×3×3 k-mesh, 7 steps) on 16 vCPUs (AMD EPYC), summing to 48 s.", "Our DFT code, PBEsol+U single point with band energies, 2 runs (28 atoms, 96 k-points, spin-polarised): 12 s (bands at 12 k-points) and 30 s (bands at 45 k-points) on 16 vCPUs (AMD EPYC).", "Our DFT code, PBEsol+U DFPT permittivity and Born charges with their ground state (28 atoms, 32 k-points, further k-points of its own for the field's response, spin-polarised): 1.8 min on 16 vCPUs (AMD EPYC).", "phonopy, phonon spectrum and thermal properties from given force constants (14 atoms): 3 s on 4 vCPUs (AMD EPYC).", "phonopy, phonon density of states from given force constants (14 atoms): 3 s on 4 vCPUs (Intel Xeon).", "Together these used 11 vCPU-hours."]}}